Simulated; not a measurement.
{"formula": "C10H13N3O7", "space_group": "P2_1", "property": "effective masses", "method": {"name": "r²SCAN+rVV10 without spin–orbit coupling or phonons, as the bare bands' conductivity masses, averaged over each edge's carriers at 300 K", "program": "The DFT code and BoltzTraP2 26.3.1"}, "notes": ["A carrier's mass is the harmonic mean over directions.", "The distance to the next band is the least at one k-point, among the states within 0.1 eV of the edge.", "A density-of-states mass gives the effective density of states at 300 K, and can lie under the conductivity mass where a band isn't parabolic.", "Values are capped at 50 mₑ. A heavier mass is only rough, and the interpolation's noise can make it far too light.", "Coordinates of k are in the reciprocal axes of the conventional cell.", "The remaining notes are on the crystal's structure and ground state.", "In a crystal of molecules, the gap in r²SCAN+rVV10 was typically 35 to 45% narrower than by G₀W₀ in our tests."], "caution": "Some of these results are doubtful; see the notes after them.", "structure": {"cell": {"a": 5.351, "b": 8.046, "c": 14.919, "beta": 96.64}, "sites": [["C", "2a", 0.0026, 0.0152, 0.1944], ["C", "2a", 0.0162, 0.938, 0.0385], ["C", "2a", 0.0965, 0.4286, 0.8826], ["C", "2a", 0.0755, 0.9234, 0.3557], ["C", "2a", 0.1122, 0.5, 0.7188], ["C", "2a", 0.1062, 0.7378, 0.3451], ["C", "2a", 0.2161, 0.1147, 0.1911], ["C", "2a", 0.2294, 0.0359, 0.0377], ["C", "2a", 0.2548, 0.5306, 0.2533], ["C", "2a", 0.3312, 0.1258, 0.1129], ["H", "2a", -0.0041, 0.5792, 0.54], ["H", "2a", 0.0566, 0.371, 1.0218], ["H", "2a", 0.1172, 0.8954, 0.4956], ["H", "2a", 0.1835, 0.4105, 0.5482], ["H", "2a", 0.1611, 0.6235, 0.6954], ["H", "2a", 0.0847, 0.4618, 0.2624], ["H", "2a", 0.2631, 0.3527, 0.8803], ["H", "2a", 0.2579, 0.9818, 0.3541], ["H", "2a", 0.2855, 0.4267, 0.7283], ["H", "2a", 0.2932, 0.1824, 0.2509], ["H", "2a", 0.4133, 0.4825, 0.2984], ["H", "2a", 0.2961, 0.5275, 0.1838], ["H", "2a", 0.4966, 0.2019, 0.1095], ["O", "2a", 0.032, 0.6354, 0.3953], ["O", "2a", 0.2676, 0.9588, 0.8908], ["O", "2a", 0.2203, 0.7047, 0.2729], ["O", "2a", 0.2608, 0.2517, 0.4112], ["O", "2a", 0.3334, 0.7791, 0.5821], ["O", "2a", 0.4753, 0.3478, 0.5327], ["O", "2a", 0.471, 0.6414, 0.046], ["N", "2a", -0.0022, 0.9547, 0.4459], ["N", "2a", 0.3498, 0.0456, 0.9554], ["N", "2a", 0.4659, 0.2915, 0.4531]], "relaxed_in": "r²SCAN+rVV10", "starting_structure": "a measured one from the Crystallography Open Database"}, "values": {"electron_mass_mₑ": 15, "electron_masses_by_direction_mₑ": {"along a": 7.5, "along b": 16, "normal to the ab plane": "over 50"}, "electron_density_of_states_mass_mₑ": 11, "effective_density_of_conduction_states_at_300_K_per_cm3": 8.6e+20, "conduction_bottom_at": "zone-boundary point k = (0.5, 0, −0.5)", "distance_to_the_next_conduction_band_eV": 0.0, "hole_mass_mₑ": 14, "hole_masses_by_direction_mₑ": {"along a": 5.6, "along b": 24, "normal to the ab plane": "over 50"}, "hole_density_of_states_mass_mₑ": 8.4, "effective_density_of_valence_states_at_300_K_per_cm3": 6.1e+20, "valence_top_at": "zone-boundary point k = (0, 0, 0.5)", "distance_to_the_next_valence_band_eV": 0.0}, "ground_state": {"method": "r²SCAN+rVV10", "program": "dft", "energy_above_hull_meV_per_atom": 411, "magnetic_order": "none"}, "notes_on_the_results": {"notes": ["Electrons, whose edge lies at the zone-boundary point k = (0.5, 0, −0.5): 7.47 mₑ along a, 16.1 along b and 9000 normal to the ab plane, with a harmonic mean of 15.3. Their density-of-states mass, with all bands and valleys, is 10.5 mₑ. At the edge's own wavevector, the next band lies 0.05 eV higher. Among the states within 0.1 eV of the edge, that vertical distance falls to zero.", "Holes, whose edge lies at the zone-boundary point k = (0, 0, 0.5): 5.64 mₑ along a, 24.2 along b and 15000 normal to the ab plane, with a harmonic mean of 13.7. Their density-of-states mass, with all bands and valleys, is 8.36 mₑ. At the edge's own wavevector, the next band lies 0.07 eV lower. Among the states within 0.1 eV of the edge, that vertical distance falls to zero.", "HSE06 puts the conduction bottom at zone-boundary point k = (0.5, 0, 0), so the electrons' masses may differ from these.", "HSE06 puts the valence top at zone-boundary point k = (0.5, 0, 0), so the holes' masses may differ from these.", "The remaining notes are on the crystal's structure and ground state.", "Its volume ends 8% smaller than in the measured structure from which it began. The calculation leaves out thermal and zero-point expansion."], "on_the_method": {"known_error": "We have no test on crystals of molecules or on bands as narrow as its electrons' and holes', whose masses depend strongly on the functional, and whose real carriers often hop as small polarons."}}, "run_times": {"this_property": ["r²SCAN+rVV10 single point with band energies, 5 runs (66 atoms, 16 k-points): from 6 s (bands at 2 k-points) to 2.9 min (bands at 320 k-points) on 16 vCPUs, summing to 7.5 min.", "BoltzTraP2, band interpolation and Boltzmann transport (66 atoms, 4 bands, 160 irreducible k-points): 2 s on 4 vCPUs (AMD EPYC).", "Together these used 2.0 vCPU-hours."]}}